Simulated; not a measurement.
{"formula": "Bi2SeS2", "space_group": "Immm", "property": "Seebeck coefficient against doping and temperature", "of": {"carriers": "electrons"}, "method": {"name": "Boltzmann equation at a constant relaxation time, on r²SCAN's bands with spin–orbit coupling and without rVV10", "program": "The DFT code and BoltzTraP2 26.3.1", "known_error": "In our tests on 18 doped crystals with gaps under 1 eV in r²SCAN, it missed 76 measured coefficients by 24 μV/K in the median, and nine in ten by under 100."}, "notes": ["BoltzTraP2 interpolated the bands from 585 k-points that symmetry leaves distinct, and misses further points near the edges by about 1 meV.", "Each mass is that of one parabolic band with as many electrons and the same conductivity or Seebeck coefficient. Those are of the electrons alone, and count the undoped crystal's own among them.", "The values without an axis are for grains of all orientations side by side.", "While one sign of carrier conducts, the coefficient depends on how the relaxation time changes with energy, and not on its length. The second set of values has scattering in proportion to the density of states, which in doped crystals missed measurements by more, nearly always falling short, and sometimes had the wrong sign.", "The highest power factor is sought among the dopings of 10¹⁷ to 10²¹ per cm³ that give the coefficient the carriers' own sign, and leave the Fermi level within 0.5 eV of the gap.", "Doping only moves the Fermi level in the static crystal's bands, which is crude at 10²¹ per cm³. Phonon drag and polarons are left out, and whether the crystal can be so doped or so heated isn't calculated.", "The remaining notes are on the crystal's structure and ground state.", "The ground state's two gaps alone don't show whether spin–orbit coupling has inverted the bands.", "Without spin–orbit coupling, the gap in r²SCAN+rVV10 of a compound of Pb, Bi or Po can be far wider than the real one, as it is in PbTe and Bi₂Te₃.", "With spin–orbit coupling a gap in r²SCAN+rVV10 is usually too narrow, unless the bands are inverted, so it needn't be nearer the real one than the gap without."], "caution": "Some of these results are doubtful; see the notes after them.", "structure": {"cell": {"a": 4.083, "b": 5.559, "c": 12.976}, "sites": [["Bi", "4i", 0, 0, 0.1607], ["Se", "2b", 0, 0.5, 0.5], ["S", "4j", 0.5, 0, 0.3082]], "relaxed_in": "r²SCAN+rVV10", "starting_structure": "a calculated one from the Alexandria database"}, "values": {"net_doping_per_cm3": [1e+18, 1e+19, 1e+20, 1e+21], "seebeck_coefficient_microvolt_per_K": {"300 K": [-400, -219, -93, -29], "600 K": [-143, -304, -158, -56], "900 K": [-81, -165, -201, -80]}, "seebeck_coefficient_with_scattering_by_density_of_states_microvolt_per_K": {"300 K": [-312, -133, -46, 0], "600 K": [-198, -226, -95, -5], "900 K": [-148, -178, -132, -17]}, "seebeck_coefficient_by_axis_microvolt_per_K": {"a": {"300 K": [-454, -273, -115, -21], "600 K": [-326, -353, -174, -41], "900 K": [-224, -268, -210, -62]}, "b": {"300 K": [-375, -191, -68, -40], "600 K": [-29, -261, -137, -75], "900 K": [29, -70, -189, -101]}, "c": {"300 K": [-434, -253, -108, -20], "600 K": [-264, -338, -169, -41], "900 K": [-196, -247, -207, -64]}}, "conductivity_over_relaxation_time_1e18_per_ohm_m_s": {"300 K": [0.13, 1.3, 11, 72], "600 K": [0.38, 1.1, 9.8, 70], "900 K": [2.0, 2.3, 9.2, 68]}, "conductivity_over_relaxation_time_by_axis_1e18_per_ohm_m_s": {"a": {"300 K": [0.084, 0.88, 12, 79], "600 K": [0.29, 1.1, 11, 76], "900 K": [1.7, 2.1, 10, 72]}, "b": {"300 K": [0.26, 2.4, 14, 93], "600 K": [0.67, 1.7, 12, 93], "900 K": [3.2, 3.4, 11, 92]}, "c": {"300 K": [0.057, 0.58, 6.5, 44], "600 K": [0.18, 0.64, 6.2, 42], "900 K": [0.99, 1.2, 5.8, 40]}}, "undoped_seebeck_coefficient_microvolt_per_K": {"300 K": 8, "600 K": -43, "900 K": -69}, "undoped_seebeck_coefficient_with_scattering_by_density_of_states_microvolt_per_K": {"300 K": -133, "600 K": -144, "900 K": -143}, "undoped_seebeck_coefficient_by_axis_microvolt_per_K": {"a": {"300 K": -262, "600 K": -263, "900 K": -217}, "b": {"300 K": 89, "600 K": 75, "900 K": 41}, "c": {"300 K": -127, "600 K": -184, "900 K": -187}}, "undoped_conductivity_over_relaxation_time_1e18_per_ohm_m_s": {"300 K": 0.005, "600 K": 0.36, "900 K": 1.9}, "undoped_conductivity_over_relaxation_time_by_axis_1e18_per_ohm_m_s": {"a": {"300 K": 0.0024, "600 K": 0.25, "900 K": 1.6}, "b": {"300 K": 0.011, "600 K": 0.66, "900 K": 3.2}, "c": {"300 K": 0.0018, "600 K": 0.16, "900 K": 0.97}}, "undoped_carriers_of_each_sign_per_cm3": {"300 K": 1.8e+16, "600 K": 1.8e+18, "900 K": 1.3e+19}, "fermi_level_above_the_conduction_band_bottom_eV": {"300 K": [-0.05, 0.02, 0.13, 0.44], "600 K": [-0.13, -0.05, 0.1, 0.42], "900 K": [-0.12, -0.09, 0.06, 0.4]}, "conductivity_mass_in_electron_masses": {"300 K": [0.21, 0.22, 0.27, 0.39], "600 K": [0.26, 0.26, 0.29, 0.4], "900 K": [0.29, 0.29, 0.31, 0.42]}, "seebeck_mass_in_electron_masses": {"300 K": [0.48, 0.52, 0.71, 0.97], "600 K": [0.63, 0.64, 0.71, 0.94], "900 K": [0.71, 0.71, 0.74, 0.93]}, "highest_power_factor_over_relaxation_time_1e10_W_per_m_K2_s": {"300 K": 9.4, "600 K": 25, "900 K": 45}, "doping_at_that_power_factor_per_cm3": {"300 K": 8e+19, "600 K": 1e+20, "900 K": 4e+20}, "seebeck_coefficient_at_that_power_factor_microvolt_per_K": {"300 K": -106, "600 K": -140, "900 K": -115}, "gap_of_these_bands_eV": 0.32}, "ground_state": {"method": "r²SCAN+rVV10", "program": "dft", "energy_above_hull_meV_per_atom": 81, "magnetic_order": "none"}, "notes_on_the_results": {"notes": ["The undoped crystal's own electrons and holes change the coefficient by 10 μV/K or more up to 10¹⁹ per cm³ at 600 K and up to 10¹⁹ at 900 K, and the second set's often at heavier doping and lower temperature too. Those values hang on the gap, and on giving electrons and holes the same relaxation time. r²SCAN usually makes a gap too narrow. HSE06 gives these bands a gap of 0.41 eV.", "The bands have a gap of 0.32 eV, against a gap of 1.06 eV without spin–orbit coupling.", "Within 0.3 eV of their bottom, the conduction bands have minima at a point near k = (0, 0.58, 0) (2 valleys), at the zone-boundary point k = (0, 0, 1) (one valley, 0.07 eV higher) and at the zone-boundary point k = (0.5, 0.5, 0) (2 valleys, 0.30 eV higher). Here k is in the reciprocal axes of the conventional cell. Valleys with a barrier of under 15 meV between them count as one.", "The undoped values hang on the gap, and the coefficient above all on the assumption that electrons and holes have the same relaxation time. At 300 K the two sets disagree even in its sign, so the bands alone don't settle it. At 300 K they hold only for a perfect crystal, since a real one's defects can outnumber so few carriers.", "The remaining notes are on the crystal's structure and ground state.", "Another structure of this formula, one built by analogy with a form of Bi₂Te₂Se, in space group R-3m, lies 39 meV per atom below the crystal."]}, "run_times": {"this_property": ["r²SCAN single point, 2 runs (5 atoms): 6 s (64 k-points) and 9 s (243 k-points) on 4 vCPUs (AMD EPYC).", "r²SCAN single point with band energies, 5 runs (5 atoms, 64 k-points): from 6 s (bands at 17 k-points) to 9 s (bands at 98 k-points) on 4 vCPUs (AMD EPYC), summing to 36 s.", "r²SCAN+SOC single point with band energies, 4 runs (5 atoms, 64 k-points): from 7 s (bands at 50 k-points) to 18 s (bands at 246 k-points) on 16 vCPUs (AMD EPYC), summing to 53 s.", "BoltzTraP2, band interpolation and Boltzmann transport (5 atoms, 5 bands, 585 irreducible k-points): 19 s on 4 vCPUs (Intel Xeon).", "BoltzTraP2, band interpolation and search for valleys (5 atoms, 5 bands, 585 irreducible k-points): 16 s on 4 vCPUs (Intel Xeon).", "Together these used 20 vCPU-minutes."]}}